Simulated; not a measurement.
{"formula": "C5H11Cl3GaN", "space_group": "P-1", "property": "relaxed structure and formation energy", "method": {"name": "r²SCAN+rVV10", "program": "dft", "known_error": "On molecular and organic crystals with hydrogen in our tests, none with a Hubbard U, it put 14 formation energies 0.1 eV per atom below their measured enthalpies, and made volumes 5% too small, on average. Its competing phases and elements may have used any of our builds. Put on one zero, their energies agreed within 0.13 meV per atom in nine of ten, but about one magnetic run in fifty ended in another state."}, "notes": ["The hull is built from a list of measured and predicted phases of these elements, in the same method. Most of those were relaxed by a learned potential and then loosely by DFT, which in a few left the potential's cell as it was.", "The formation energy leaves out zero-point energy, which matters with so much hydrogen, and in our tests those of compounds rich in N–H bonds lay 0.06 to 0.19 eV per atom below their measured enthalpies.", "The cohesive energy is relative to free atoms, and not to free molecules.", "An organic compound can lie far above the hull and still keep, since its bonds change only over high barriers.", "The groups are judged by their atoms' distances, and leave out bonds to metals.", "A label such as H1 counts that element's sites, in the structure's order.", "The formation energy is relative to N₂ molecules, H₂ molecules, α-Ga, graphite and Cl₂ molecules.", "In a crystal of molecules, the gap in r²SCAN+rVV10 was typically 35 to 45% narrower than by G₀W₀ in our tests."], "values": {"formation_energy_eV_per_atom": -0.452, "energy_above_hull_meV_per_atom": 58, "cohesive_energy_eV_per_atom": 4.07, "band_gap_eV": 5.67, "gap_is_direct": false, "least_direct_gap_eV": 5.84, "density_g_per_cm3": 1.79, "volume_Å3_per_atom": 11.53, "magnetic_order": "none", "covalent_groups_of_non_metals_per_formula_unit": {"C5H11N": 1}, "dimensions_of_bonding": 0, "is_polar": false, "nearest_neighbours_Å": {"N–H": 1.03, "H–C": 1.09, "N–Ga": 1.98, "Ga–Cl": 2.16}, "neighbours": {"N": "1 H at 1.03 Å, 2 C at 1.50 Å (C–N–C 112°) and 1 Ga at 1.98 Å", "H1, H2, H4, H5, H6, H7, H8, H9, H10 and H11": "1 C at 1.09 to 1.10 Å", "H3": "1 N at 1.03 Å, facing 1 Cl at 2.49 Å (N–H···Cl 144°)", "Ga": "1 N at 1.98 Å and 3 Cl (2 at 2.16 and 1 at 2.18 Å) [GaNCl₃ tetrahedron, angles 105 to 114°]", "C1 and C4": "2 H at 1.09 Å (108 to 109° apart), 1 N at 1.50 Å and 1 C at 1.52 Å (N–C–C 111°)", "C2, C3 and C5": "2 H at 1.09 to 1.10 Å (107° apart) and 2 C at 1.52 Å (C–C–C 110 to 111°)", "Cl1, Cl2 and Cl3": "1 Ga at 2.16 to 2.18 Å"}, "lowest_mixture_of_other_formulas": [{"formula": "CH4", "space_group": "I-43m", "share_of_atoms": 0.476, "formation_energy_eV_per_atom": -0.258, "structure_is_from": "the Materials Project"}, {"formula": "Ga(NH3)Cl3", "space_group": "Pbca", "share_of_atoms": 0.381, "formation_energy_eV_per_atom": -1.016, "structure_is_by_analogy": true}, {"formula": "C", "share_of_atoms": 0.143}], "energy_above_that_mixture_meV_per_atom": 58}, "measured": ["The calculation began from the structure of COD 4330865 (Timoshkin et al., Inorganic Chemistry, 2012, doi:10.1021/ic301507c).", "Measured: volume 12.06 Å³/atom (123 K, diffraction)."], "structure": {"cell": {"a": 6.586, "b": 8.234, "c": 9.187, "alpha": 83.26, "beta": 82.33, "gamma": 80.23}, "sites": [["N", "2i", 0.1805, 0.39, 0.297], ["H", "2i", 0.0774, 0.6489, 0.7983], ["H", "2i", 0.0749, 0.0763, 0.313], ["H", "2i", 0.1177, 0.3467, 0.3994], ["H", "2i", 0.0819, 0.0731, 0.1208], ["H", "2i", 0.1509, 0.3618, 0.0775], ["H", "2i", 0.3588, 0.8747, 0.7055], ["H", "2i", 0.4167, 0.1083, 0.4189], ["H", "2i", 0.4214, 0.939, 0.2127], ["H", "2i", 0.4638, 0.4011, 0.3737], ["H", "2i", 0.475, 0.3948, 0.1806], ["H", "2i", 0.4499, 0.1106, 0.0829], ["Ga", "2i", 0.0971, 0.6336, 0.2741], ["C", "2i", 0.09, 0.3112, 0.187], ["C", "2i", 0.147, 0.1242, 0.2056], ["C", "2i", 0.3816, 0.0731, 0.1946], ["C", "2i", 0.4112, 0.3422, 0.2883], ["C", "2i", 0.4718, 0.1551, 0.3063], ["Cl", "2i", 0.2065, 0.7289, 0.4556], ["Cl", "2i", 0.2383, 0.315, 0.706], ["Cl", "2i", 0.2466, 0.7127, 0.0602]], "relaxed_in": "r²SCAN+rVV10", "before_relaxation": {"source": "a measured one from the Crystallography Open Database", "space_group": "P-1", "cell": {"a": 6.62, "b": 8.421, "c": 9.359, "alpha": 85.32, "beta": 81.83, "gamma": 79.28}, "sites": [["N", "2i", 0.1861, 0.3857, 0.2886], ["H", "2i", 0.01, 0.658, 0.835], ["H", "2i", 0.082, 0.09, 0.282], ["H", "2i", 0.125, 0.358, 0.364], ["H", "2i", 0.147, 0.076, 0.111], ["H", "2i", 0.206, 0.341, 0.084], ["H", "2i", 0.392, 0.879, 0.674], ["H", "2i", 0.396, 0.12, 0.413], ["H", "2i", 0.435, 0.957, 0.22], ["H", "2i", 0.436, 0.386, 0.382], ["H", "2i", 0.481, 0.375, 0.215], ["H", "2i", 0.486, 0.09, 0.113], ["Ga", "2i", 0.0998, 0.623, 0.268], ["C", "2i", 0.125, 0.3045, 0.1686], ["C", "2i", 0.1761, 0.1216, 0.1892], ["C", "2i", 0.4035, 0.0654, 0.2034], ["C", "2i", 0.411, 0.3322, 0.3031], ["C", "2i", 0.4652, 0.1495, 0.3239], ["Cl", "2i", 0.1879, 0.7227, 0.4522], ["Cl", "2i", 0.2326, 0.3319, 0.7245], ["Cl", "2i", 0.2624, 0.6986, 0.0658]]}}, "notes_on_the_results": {"notes": ["DFT reaches this structure both by itself and after a learned potential has taken the relaxation's first steps. No distortion of lower symmetry was looked for, except any that an order of spins or orbitals brings, so the crystal may be unstable against one.", "The strongest bonds, judged by their lengths, form separate GaC₅NH₁₁Cl₃ groups, and the shortest contact between those is H–H at 2.40 Å. Between atoms other than H it is N–Cl at 3.38 Å.", "No moments survive from a start with parallel spins.", "The band gap is indirect, from a point near k = (−0.34, 0.3, 0.11) to Γ. The least direct gap lies at a point near k = (−0.03, 0.07, 0.07). Here k is in the reciprocal axes of the conventional cell."]}, "run_times": {"relaxation_and_ground_state": ["The learned potential PET-MAD, first guess at the structure, which DFT may not use (42 atoms): 24 s on 4 vCPUs (Intel Xeon).", "r²SCAN+rVV10 single point, 2 runs (42 atoms, 24 k-points, spin-polarised): 12 to 14 s each on 16 vCPUs (AMD EPYC).", "r²SCAN+rVV10 relaxation, 4 runs (42 atoms): from 16 s (12 k-points, 9 steps) to 37 s (24 k-points, 13 steps) on 16 vCPUs (AMD EPYC), summing to 1.7 min.", "r²SCAN+rVV10 single point with band energies, 3 runs (42 atoms, 24 k-points): from 8 s (bands at 15 k-points) to 24 s (bands at 107 k-points) on 16 vCPUs (AMD EPYC), summing to 43 s.", "Together these used 47 vCPU-minutes."]}}